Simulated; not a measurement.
{"formula": "NiRhCu4", "space_group": "P4/mmm", "property": "orbital make-up of the electronic states", "method": {"name": "r²SCAN, with Löwdin's projections of the states", "program": "our DFT code", "known_error": "In our tests on 61 crystals, our DFT code and VASP agreed within 0.05 eV on a centre and 1 point on a share nine times in ten, but another choice of orbitals often changes a share by 10 to 60% of itself, and typically moves a centre by 0.1 eV, or by 0.3 for an early metal's d and 0.7 for a metal's p."}, "notes": ["Our DFT code projects the states on free atoms' orbitals, made orthogonal by Löwdin's method, and our own script averages over energy, so counts and shares are approximate.", "A shell's centre is the mean energy of the middle 80% of its filled states, over all its element's atoms, and its marks are the means around their 10% and 90% points. Its count includes its share of the bonds, so a formally empty shell has one too.", "Energies are from the Fermi level, and states are counted down to −12 eV. A shell may have gaps between its marks, so its centre is a mean and needn't be a level. Weight in a distant band can pull a mark far out, and the centre too.", "Densities of states are of both spins, and are converged to about 5%, except beside narrow peaks and in dips. Those at the Fermi level are averaged over about 0.1 eV, so beside a steep edge they take in its tail.", "The rest of the states lies in shells that aren't named, such as most elements' outer s, or in no orbital, as between the atoms. Most metals' empty p shells aren't projected on, so their neighbours' counts and shares take in part of that weight.", "The remaining notes are on the crystal's structure and ground state.", "r²SCAN can give a metal moments that are too large, or that the real one lacks, and can choose the wrong order."], "caution": "The crystal's structure or ground state is in some doubt; see the notes after the results.", "structure": {"cell": {"a": 2.58, "c": 10.585}, "sites": [["Ni", "1a", 0, 0, 0], ["Rh", "1d", 0.5, 0.5, 0.5], ["Cu", "2g", 0, 0, 0.3206], ["Cu", "2h", 0.5, 0.5, 0.1568]], "relaxed_in": "r²SCAN", "starting_structure": "a calculated one from the Alexandria database"}, "values": {"filled_shells": {"Ni 3d": {"electrons_per_atom": 9.0, "centre_eV": -1.43, "lower_mark_eV": -3.6, "upper_mark_eV": -0.4}, "Rh 4d": {"electrons_per_atom": 8.4, "centre_eV": -2.74, "lower_mark_eV": -5.2, "upper_mark_eV": -0.5}, "Cu 3d": {"electrons_per_atom": 9.8, "centre_eV": -2.88, "lower_mark_eV": -4.4, "upper_mark_eV": -1.4}}, "states_at_the_fermi_level_per_eV_per_atom": 0.63, "mean_states_per_eV_per_atom_in_ranges_from_the_fermi_level": {"−1.5 to 0 eV": 1.45, "−0.3 to 0 eV": 0.74, "0 to 0.3 eV": 0.6, "0 to 1.5 eV": 0.39}, "shares_at_the_fermi_level_percent": {"Rh 4d": 39, "Ni 3d": 25, "Cu 3d": 17, "the rest": 20}, "states_at_the_fermi_level_per_eV_per_atom_of_its_element": {"Ni 3d": 0.93, "Rh 4d": 1.47, "Cu 3d": 0.16}}, "ground_state": {"method": "r²SCAN", "program": "our DFT code", "energy_above_hull_meV_per_atom": 58, "magnetic_order": "ferromagnetic", "kind_of_order_is_decided_in_this_method": false}, "notes_on_the_results": {"notes": ["Within 1.5 eV of the Fermi level the density of states, per eV and atom and averaged over about 0.1 eV, is highest (1.90) at −0.55 eV. Within 1.5 eV of the Fermi level it is lowest (0.26) at the upper end of that range.", "The remaining notes are on the crystal's structure and ground state.", "The magnetic order is undecided, since the lowest states are too close to rank with confidence.", "The ground state leaves out spin–orbit coupling, which is strong on Rh, and can change or remove the moments, and with them the order and any gap."]}, "run_times": {"this_property": ["Our DFT code, r²SCAN single point with density of states (6 atoms, 784 k-points, 4,375-point k-mesh for the density of states, spin-polarised): 29 s on 16 vCPUs (AMD EPYC)."]}}